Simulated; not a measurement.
{"formula": "C22H30N4O2", "space_group": "P-1", "property": "relaxed structure and formation energy", "method": {"name": "r²SCAN+rVV10", "program": "dft", "known_error": "On molecular and organic crystals with hydrogen in our tests, none with a Hubbard U, it put 14 formation energies 0.1 eV per atom below their measured enthalpies, and made volumes 5% too small, on average. Its competing phases and elements may have used any of our builds. Put on one zero, their energies agreed within 0.13 meV per atom in nine of ten, but about one magnetic run in fifty ended in another state."}, "notes": ["The hull is built from a list of measured and predicted phases of these elements, in the same method. Most of those were relaxed by a learned potential and then loosely by DFT, which in a few left the potential's cell as it was.", "The formation energy leaves out zero-point energy, which matters with so much hydrogen.", "The cohesive energy is relative to free atoms, and not to free molecules.", "An organic compound can lie far above the hull and still keep, since its bonds change only over high barriers.", "The groups are judged by their atoms' distances, and leave out bonds to metals.", "A label such as C1 counts that element's sites, in the structure's order.", "The formation energy is relative to graphite, H₂ molecules, O₂ molecules and N₂ molecules.", "Our list of phases has no other structure of this formula, so none was compared."], "caution": "Some of these results are doubtful; see the notes after them.", "structure": {"cell": {"a": 6.759, "b": 8.156, "c": 9.533, "alpha": 78.25, "beta": 68.61, "gamma": 82.96}, "sites": [["C", "2i", 0.0428, 0.1656, 0.0687], ["C", "2i", 0.0478, 0.4094, 0.1824], ["C", "2i", 0.0508, 0.456, 0.7478], ["C", "2i", 0.0623, 0.6931, 0.8632], ["C", "2i", 0.2116, 0.2004, 0.4773], ["C", "2i", 0.2522, 0.1588, 0.6276], ["C", "2i", 0.2708, 0.4148, 0.72], ["C", "2i", 0.2808, 0.6488, 0.8391], ["C", "2i", 0.3511, 0.864, 0.2532], ["C", "2i", 0.3819, 0.5139, 0.7686], ["C", "2i", 0.4016, 0.7556, 0.3877], ["H", "2i", 0.0407, 0.6181, 0.2861], ["H", "2i", 0.1036, 0.1439, 0.7246], ["H", "2i", 0.1192, 0.1045, 0.4683], ["H", "2i", 0.122, 0.3205, 0.4682], ["H", "2i", 0.2114, 0.1381, 0.0521], ["H", "2i", 0.216, 0.379, 0.1615], ["H", "2i", 0.1817, 0.8998, 0.2859], ["H", "2i", 0.2937, 0.8306, 0.9308], ["H", "2i", 0.3425, 0.0384, 0.6353], ["H", "2i", 0.3599, 0.2079, 0.3793], ["H", "2i", 0.3183, 0.639, 0.4267], ["H", "2i", 0.3466, 0.8203, 0.4862], ["H", "2i", 0.396, 0.7975, 0.1567], ["H", "2i", 0.4367, 0.9793, 0.2155], ["H", "2i", 0.4529, 0.5151, 0.2438], ["O", "2i", 0.3935, 0.7372, 0.8858], ["N", "2i", 0.0587, 0.9321, 0.9716], ["N", "2i", 0.3716, 0.2835, 0.6481]], "relaxed_in": "r²SCAN+rVV10", "before_relaxation": {"source": "a measured one from the Crystallography Open Database", "space_group": "P-1", "cell": {"a": 6.898, "b": 8.287, "c": 9.68, "alpha": 79.15, "beta": 69.62, "gamma": 83.15}, "sites": [["C", "2i", 0.0368, 0.1646, 0.0686], ["C", "2i", 0.0429, 0.4072, 0.1809], ["C", "2i", 0.0513, 0.459, 0.7506], ["C", "2i", 0.0667, 0.6946, 0.8633], ["C", "2i", 0.2069, 0.2052, 0.4815], ["C", "2i", 0.2453, 0.1643, 0.63], ["C", "2i", 0.2658, 0.4178, 0.7233], ["C", "2i", 0.2795, 0.6514, 0.8382], ["C", "2i", 0.3609, 0.8567, 0.2515], ["C", "2i", 0.3764, 0.5166, 0.7702], ["C", "2i", 0.4146, 0.7525, 0.3823], ["H", "2i", 0.0277, 0.6062, 0.2785], ["H", "2i", 0.1103, 0.1559, 0.7118], ["H", "2i", 0.1272, 0.1196, 0.4727], ["H", "2i", 0.1288, 0.3117, 0.4763], ["H", "2i", 0.1809, 0.1427, 0.0517], ["H", "2i", 0.1868, 0.3827, 0.1629], ["H", "2i", 0.2112, 0.8837, 0.282], ["H", "2i", 0.313, 0.826, 0.9205], ["H", "2i", 0.3217, 0.0555, 0.6352], ["H", "2i", 0.3398, 0.2106, 0.3997], ["H", "2i", 0.3426, 0.6486, 0.4113], ["H", "2i", 0.3639, 0.8124, 0.4687], ["H", "2i", 0.4022, 0.7948, 0.1678], ["H", "2i", 0.4346, 0.9584, 0.2206], ["H", "2i", 0.4805, 0.5096, 0.2451], ["O", "2i", 0.3962, 0.74, 0.8814], ["N", "2i", 0.0616, 0.9332, 0.9703], ["N", "2i", 0.3631, 0.2862, 0.6532]]}}, "values": {"formation_energy_eV_per_atom": -0.134, "energy_above_hull_meV_per_atom": 157, "cohesive_energy_eV_per_atom": 4.7, "band_gap_eV": 1.86, "gap_is_direct": false, "least_direct_gap_eV": 1.88, "density_g_per_cm3": 1.33, "volume_Å3_per_atom": 8.25, "magnetic_order": "none", "covalent_groups_of_non_metals_per_formula_unit": {"C22H30N4O2": 1}, "dimensions_of_bonding": 0, "is_polar": false, "nearest_neighbours_Å": {"H–O": 1.01, "C–H": 1.08, "C–N": 1.31, "C–O": 1.35, "C–C": 1.37}, "neighbours": {"C1": "1 H at 1.09 Å, 1 N at 1.31 Å and 1 C at 1.42 Å (N–C–C 121°)", "C2, C3 and C10": "1 H at 1.08 to 1.09 Å and 2 C at 1.37 to 1.42 Å (C–C–C 120 to 122°)", "C4": "3 C (1 at 1.41 and 2 at 1.42 Å)", "C5 and C9": "3 H at 1.09 Å and 1 C at 1.52 Å", "C6 and C11": "2 H at 1.09 to 1.10 Å (106° apart), 1 N at 1.45 to 1.46 Å and 1 C at 1.52 Å (N–C–C 112 to 113°)", "C7": "1 N at 1.36 Å and 2 C at 1.41 and 1.42 Å", "C8": "1 O at 1.35 Å and 2 C at 1.38 and 1.42 Å", "H1, H2, H3, H4, H5, H6, H7, H9, H10, H11, H12, H13, H14 and H15": "1 C at 1.08 to 1.10 Å", "H8": "1 O at 1.01 Å, facing 1 N at 1.65 Å (O–H···N 150°)", "O": "1 H at 1.01 Å and 1 C at 1.35 Å", "N1": "1 C at 1.31 Å and 1 N at 1.37 Å (C–N–N 115°)", "N2": "3 C (1 at 1.36, 1 at 1.45 and 1 at 1.46 Å)"}, "lowest_mixture_of_other_formulas": [{"formula": "C", "share_of_atoms": 0.319}, {"formula": "CH4", "space_group": "I-43m", "share_of_atoms": 0.302, "formation_energy_eV_per_atom": -0.258, "structure_is_from": "the Materials Project"}, {"formula": "NH3·H2O", "space_group": "Pbca", "share_of_atoms": 0.241, "formation_energy_eV_per_atom": -0.675}, {"formula": "NH3", "space_group": "P2_13", "share_of_atoms": 0.138, "formation_energy_eV_per_atom": -0.365, "structure_is_from": "the Materials Project"}], "energy_above_that_mixture_meV_per_atom": 157}, "measured": ["Measured at 150 K: a = 6.898 Å, b = 8.287 Å, c = 9.680 Å, α = 79.15°, β = 69.62° and γ = 83.15° (Ghosh et al., ACS omega, 2018; COD 4516093). The relaxed volume is 5.9% smaller. In the measured cell, the relaxed fractional coordinates put every atom but H within 0.09 Å of its measured place, and every H within 0.23 Å. A measured place of H is often rough, above all where it was found with X-rays, which hardly see H and put it too near the atom that it is bonded to."], "notes_on_the_results": {"notes": ["DFT reaches this structure both by itself and after a learned potential has taken the relaxation's first steps. No distortion of lower symmetry was looked for, except any that an order of spins or orbitals brings, so the crystal may be unstable against one.", "Its volume ends 6% smaller than in the measured structure from which it began. The calculation leaves out thermal and zero-point expansion.", "The strongest bonds, judged by their lengths, form separate C₂₂H₃₀O₂N₄ groups, and the shortest contact between those is H–H at 2.04 Å. Between atoms other than H it is C–N at 3.30 Å.", "No moments survive from a start with parallel spins.", "The band gap is indirect, from a point near k = (−0.17, 0.38, 0.33) to the zone-boundary point k = (0.5, 0.5, 0). The least direct gap lies at the zone-boundary point k = (0.5, 0.5, 0). Here k is in the reciprocal axes of the conventional cell.", "In our tests on crystals of molecules, so narrow a gap in r²SCAN+rVV10 was typically 25 to 40% narrower than HSE06's, which may itself be too narrow."]}, "run_times": {"relaxation_and_ground_state": ["The learned potential PET-MAD, first guess at the structure, which DFT may not use (58 atoms): 42 s on 4 vCPUs (AMD EPYC).", "r²SCAN+rVV10 single point, 2 runs (58 atoms, 24 k-points, spin-polarised): 15 to 22 s each on 16 vCPUs (Intel Xeon).", "r²SCAN+rVV10 relaxation, 5 runs (58 atoms): from 14 s (24 k-points, 2 steps) to 39 s (24 k-points, 14 steps) on 16 vCPUs (Intel Xeon), summing to 1.9 min.", "r²SCAN+rVV10 single point with band energies, 3 runs (58 atoms, 24 k-points): from 15 s (bands at 30 k-points) to 22 s (bands at 94 k-points) on 16 vCPUs (Intel Xeon), summing to 56 s.", "Together these used 59 vCPU-minutes."]}}